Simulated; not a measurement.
{"formula": "CaMg2As2", "space_group": "P-3m1", "property": "self-trapping of a carrier as a small polaron", "of": {"carrier": "electron"}, "method": {"name": "r²SCAN supercell at one k-point, searched from several distortions in PBEsol, with the carrier's self-interaction avoided by taking its energy from an orbital of the distorted, neutral cell and its forces from a run with a twentieth of it", "program": "VASP 6.6.1, with our DFT code for the permittivities", "known_error": "In 34 cases in oxides and halides, of which only three were free holes, it agreed with measurement on whether a carrier traps itself."}, "notes": ["A starting distortion around a single atom was calculated for Ca and Mg, and for no other element.", "The remaining notes are on the crystal's structure and ground state.", "The gap in r²SCAN is typically 20 to 30% too narrow, by our tests."], "structure": {"cell": {"a": 4.347, "c": 7.117}, "sites": [["Ca", "1a", 0, 0, 0], ["Mg", "2d", "1/3", "2/3", 0.3662], ["As", "2d", "1/3", "2/3", 0.7492]], "relaxed_in": "r²SCAN", "starting_structure": "a measured one from the Crystallography Open Database"}, "values": {"trapping_energy_eV": 0.0}, "ground_state": {"method": "r²SCAN", "program": "our DFT code", "energy_above_hull_meV_per_atom": 0, "magnetic_order": "none"}, "notes_on_the_results": {"notes": ["The supercell has 50 atoms, and its images lie 10.4 Å apart. In that cell, at one mean-value k-point, away from Γ, VASP relaxed two starting distortions with PBEsol, in which none bound the electron, and then the likeliest of them with r²SCAN. In r²SCAN, at that k-point, the undistorted cell's lowest empty orbital is 56% on Ca, 22% on Mg and 22% on As, counting only what lies within spheres about the atoms, which would miss much of it if it is s-like.", "No self-trapped electron was found. From the likeliest starting structure it spread too far to count as localised in both functionals, even when the forces that it exerts on the atoms were artificially increased. So the trapping energy is given as 0. A large polaron, wider than the cell, isn't ruled out."]}, "run_times": {"this_property": ["Our DFT code, r²SCAN single point (5 atoms, 108 k-points): 4 s on 4 vCPUs (AMD EPYC).", "Our DFT code, r²SCAN DFPT Γ-point phonons, permittivity and Born charges with their ground state (5 atoms, 144 k-points, 405-point k-mesh for the density and further k-points of its own for the field's response): 19 s on 16 vCPUs (AMD EPYC)."]}}